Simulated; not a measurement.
{"formula": "CdF2", "space_group": "Fm-3m", "property": "the optical frequencies, with the atoms that move in each", "method": {"name": "lattice dynamics at Γ, starting from the crystal as relaxed in r²SCAN0", "program": "our DFT code", "run_in": "r²SCAN0", "as_run": ["Our DFT code calculated the vibrations at Γ by perturbation theory in r²SCAN0, for the relaxed crystal."], "in_general": "The harmonic frequencies at the zone centre of the primitive cell are calculated in the ground state's own method and magnetic order, for a metal or an insulator. They leave out the longitudinal shift, anharmonicity and the rest of the zone, so they can't show that a crystal is stable. Against 15 or more crystals' measurements, r²SCAN's and HSE06's highest frequency was typically 2 or 3% off, more if soft. Our DFT code gives the force constants, or VASP the forces on displaced atoms, from which our own scripts take them. The scripts impose the crystal's symmetry and the acoustic sum rule, and find the modes."}, "notes": ["Our DFT code calculated the vibrations at Γ by perturbation theory in r²SCAN0, for the relaxed crystal."], "structure": {"cell": {"a": 5.36}, "sites": [["Cd", "4a", 0, 0, 0], ["F", "8c", 0.25, 0.25, 0.25]], "relaxed_in": "r²SCAN0", "starting_structure": "a measured one from the Crystallography Open Database"}, "values": {"lowest_optical_vibration_at_Γ_in_cm⁻¹": 227, "highest_vibration_at_Γ_without_the_longitudinal_shift_in_cm⁻¹": 320}, "notes_on_the_results": {"notes": ["Optical vibrations at Γ in cm⁻¹, each with the element that has the largest share of its kinetic energy: 227 (×3, 75% F), 320 (×3, 100% F). In a polar crystal these are the transverse frequencies.", "Each element's frequency in cm⁻¹, if one of its atoms moved in every primitive cell, all in step, with the other atoms held, as a root mean square over sites and directions: Cd 114 and F 266. That leaves out the forces between an atom and its own copies, the nearest 3.8 Å away, so an atom that moved alone could be far faster. The root mean square of all the frequencies at Γ, with the three acoustic ones as zero, is 227 cm⁻¹."]}, "run_times": {"this_calculation": ["Our DFT code, r²SCAN0 DFPT Γ-point phonons with their ground state (3 atoms, 6×6×6 k-mesh): 22 s on 16 vCPUs (Intel Xeon)."]}}